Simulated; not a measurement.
{"formula": "C6H15Cl2N", "space_group": "P-1", "property": "refractive index and optical absorption", "method": {"name": "r²SCAN+rVV10 by independent particles, moved to HSE06's gap, without excitons, local fields, phonons or spin–orbit coupling", "program": "dft", "known_error": "In our tests on three crystals of molecules or rare-gas atoms the refractive index was 6 to 9% too high, partly because their relaxed cells are denser than the measured ones."}, "notes": ["The onsets rest on HSE06's gap, which is too narrow in such crystals, and leave out excitons, which lower a real edge and so take back much of that error, or reverse it. In our two tests, that gap lay 0.3 and 0.4 eV above the measured edge of absorption.", "Coordinates of k are in the reciprocal axes of the conventional cell.", "The remaining notes are on the crystal's structure and ground state.", "In a crystal of molecules, the gap in r²SCAN+rVV10 was typically 35 to 45% narrower than by G₀W₀ in our tests."], "structure": {"cell": {"a": 6.884, "b": 7.973, "c": 8.6, "alpha": 67.61, "beta": 84.49, "gamma": 89.15}, "sites": [["C", "2i", 0.1524, 0.4267, 0.2875], ["C", "2i", 0.1692, 0.8572, 0.3846], ["C", "2i", 0.2307, 0.2516, 0.8756], ["C", "2i", 0.2725, 0.2601, 0.3092], ["C", "2i", 0.2997, 0.9864, 0.2371], ["C", "2i", 0.3205, 0.295, 0.0102], ["H", "2i", -0.0013, 0.3981, 0.2833], ["H", "2i", 0.0193, 0.8593, 0.3523], ["H", "2i", 0.0792, 0.2918, 0.8671], ["H", "2i", 0.0789, 0.1768, 0.1793], ["H", "2i", 0.1638, 0.4629, 0.3963], ["H", "2i", 0.1701, 0.8854, 0.4992], ["H", "2i", 0.2024, 0.5432, 0.1737], ["H", "2i", 0.2238, 0.7207, 0.4144], ["H", "2i", 0.2412, 0.1103, 0.8892], ["H", "2i", 0.2364, 0.1551, 0.4341], ["H", "2i", 0.2987, 0.948, 0.1281], ["H", "2i", 0.2947, 0.4366, 0.9911], ["H", "2i", 0.4297, 0.2879, 0.2926], ["H", "2i", 0.4505, 0.9891, 0.2655], ["H", "2i", 0.4773, 0.2715, 0.0081], ["N", "2i", 0.2318, 0.1788, 0.1835], ["Cl", "2i", 0.2083, 0.8159, 0.8479], ["Cl", "2i", 0.364, 0.3817, 0.6762]], "relaxed_in": "r²SCAN+rVV10", "starting_structure": "a measured one from the Crystallography Open Database"}, "values": {"refractive_index_at_long_wavelengths": 1.6, "electronic_permittivity": 2.56, "refractive_index_at_589_nm": 1.61, "refractive_index_at_589_nm_by_polarisation": {"at 11° from b": 1.59, "at 26° from a": 1.6, "at 45° from c": 1.65}, "birefringence_at_long_wavelengths": 0.051, "birefringence_at_589_nm": 0.054, "abbe_number": 61, "onset_of_direct_absorption_at_1_per_μm_eV": 6.17, "onset_above_band_gap_eV": 0.09, "onset_of_direct_absorption_at_10_per_μm_eV": 7.61, "direct_absorption_at_589_nm_per_μm": 0, "efficiency_of_an_ideal_solar_cell_0.5_μm_thick_by_direct_absorption_percent": 0.0}, "ground_state": {"method": "r²SCAN+rVV10", "program": "dft", "energy_above_hull_meV_per_atom": 95, "magnetic_order": "none"}, "notes_on_the_results": {"notes": ["Every transition is moved up by 1.07 eV, which makes the least direct gap 6.09 eV, as in HSE06. That is also its band gap, to within 0.02 eV.", "The transition across r²SCAN+rVV10's least direct gap, at the zone-boundary point k = (0.5, −0.5, 0), is forbidden or nearly so: its Kane energy 2|p|²/m is under 0.01 eV. The first transition at that point whose mean Kane energy is 1 eV or more lies 1.79 eV higher.", "Some polarisation reaches 1 per μm at 6.14 eV, and at 6.28 eV all of them do, a spread of 0.14 eV. The first polarisation lies at 45° from c and the last at 41° from b, 81° apart.", "Up to 13 eV, the mean ε₂, smoothed by 0.1 eV, has peaks of 0.29 at 6.4 eV, 1.1 at 8.0 eV, 2.8 at 10.4 eV and 3.7 at 12.1 eV.", "The remaining notes are on the crystal's structure and ground state.", "Its volume ends 5% smaller than in the measured structure from which it began. The calculation leaves out thermal and zero-point expansion."]}, "run_times": {"this_property": ["HSE06 single point with band energies (48 atoms, 18 k-points, bands at 7 k-points): 37 s on 16 vCPUs (AMD EPYC).", "r²SCAN+rVV10 single point with independent-particle optics (48 atoms, 36 k-points, 168 bands, k·p interpolation between the k-points): 29 s on 16 vCPUs (AMD EPYC).", "r²SCAN+rVV10 single point with independent-particle optics (48 atoms, 36 k-points, 1 k-point for the optics, 76 empty bands): 34 s on 16 vCPUs (Intel Xeon).", "Together these used 27 vCPU-minutes."]}}